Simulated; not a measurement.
{"formula": "Bi2MoO6", "space_group": "P2_1/c", "property": "the electronic and static permittivities, Born charges and optical vibrations at Γ", "method": {"name": "the dielectric response, starting from the crystal as relaxed in r²SCAN+D3", "program": "our DFT code", "run_in": "r²SCAN+D3", "as_run": ["Our DFT code calculated the response to a field and the vibrations at Γ by perturbation theory in r²SCAN+D3, for the relaxed crystal."], "by_quantity": ["birefringence: r²SCAN+D3, of the electrons alone, at long wavelengths; in size", "refractive index: r²SCAN+D3, of the electrons alone, at long wavelengths"], "in_general": "Perturbation theory gives the electronic permittivity and, except in most magnets, the Born charges. Where it can't take the ground state's functional, another stands in. Harmonic vibrations give the ions' part. Against measurements, r²SCAN's electronic permittivity was typically 5% off (HSE06's 2%), at worst 31% high or 66% low, and the top frequency 3%. Across 120 crystals, r²SCAN's static permittivity was typically 4% off below 20, and 21% above. Our DFT code gives the electrons' response and force constants. A repeat uses VASP. Our own scripts take slopes where runs give only forces or Berry phases, impose symmetry and sum rules, find the modes, and apply Gonze and Lee's formulas."}, "notes": ["Our DFT code calculated the response to a field and the vibrations at Γ by perturbation theory in r²SCAN+D3, for the relaxed crystal."], "caution": "Some of these results are doubtful; see the notes after them.", "structure": {"cell": {"a": 17.189, "b": 22.436, "c": 5.565, "beta": 90.46}, "sites": [["Bi", "4e", 0.0725, 0.1924, 0.0189], ["Bi", "4e", 0.0895, 0.6907, 0.0651], ["Bi", "4e", 0.0909, 0.569, 0.4945], ["Bi", "4e", 0.2421, 0.5692, 0.9974], ["Bi", "4e", 0.2425, 0.1953, 0.4956], ["Bi", "4e", 0.2436, 0.6887, 0.5594], ["Bi", "4e", 0.407, 0.6941, 0.9884], ["Bi", "4e", 0.4124, 0.0647, 0.4997], ["Mo", "4e", 0.0848, 0.0675, 0.5018], ["Mo", "4e", 0.2662, 0.0619, 0.0014], ["Mo", "4e", 0.4158, 0.1826, 0.0099], ["Mo", "4e", 0.42, 0.5563, 0.5088], ["O", "4e", 0.0149, 0.0943, 0.706], ["O", "4e", 0.0137, 0.249, 0.276], ["O", "4e", 0.0348, 0.0393, 0.2531], ["O", "4e", 0.0428, 0.6539, 0.4061], ["O", "4e", 0.1387, 0.0082, 0.6283], ["O", "4e", 0.1389, 0.1326, 0.4058], ["O", "4e", 0.165, 0.6149, 0.7491], ["O", "4e", 0.1678, 0.7495, 0.2584], ["O", "4e", 0.1741, 0.6161, 0.2513], ["O", "4e", 0.1799, 0.2486, 0.7476], ["O", "4e", 0.2042, 0.0093, 0.1282], ["O", "4e", 0.2074, 0.1158, 0.8693], ["O", "4e", 0.3004, 0.6505, 0.9017], ["O", "4e", 0.3147, 0.1003, 0.2515], ["O", "4e", 0.3198, 0.0256, 0.7612], ["O", "4e", 0.3404, 0.228, 0.126], ["O", "4e", 0.3488, 0.7445, 0.2533], ["O", "4e", 0.3539, 0.6045, 0.3686], ["O", "4e", 0.3668, 0.5098, 0.7141], ["O", "4e", 0.3708, 0.1389, 0.7754], ["O", "4e", 0.4608, 0.1429, 0.2521], ["O", "4e", 0.4743, 0.5206, 0.272], ["O", "4e", 0.4791, 0.601, 0.6959], ["O", "4e", 0.4873, 0.2272, 0.8803]], "relaxed_in": "r²SCAN+D3", "starting_structure": "a measured one from the Crystallography Open Database"}, "values": {"electronic_permittivity": 5.18, "static_permittivity": 28.2, "refractive_index": 2.275, "birefringence": 0.029, "lowest_optical_vibration_at_Γ_in_cm⁻¹": 24, "highest_vibration_at_Γ_without_the_longitudinal_shift_in_cm⁻¹": 926, "highest_vibration_at_Γ_with_the_longitudinal_shift_in_cm⁻¹": 927}, "notes_on_the_results": {"notes": ["Electronic permittivity ε∞, with the ions held: 5.14 along b, and from 5.13 to 5.26 in the plane of a and c, with a mean of 5.18. Well below the gap and above the vibrations, the mean gives a refractive index of 2.275, and the birefringence is 0.029.", "Born charges in e, as means over directions, with their range over an element's sites: Bi +4.18 to +5.69, Mo +4.90 to +5.32, O −2.78 to −1.92.", "Static permittivity, with the ions free and the cell held: 24.5 along b, and from 26.6 to 33.6 in the plane of a and c, with a mean of 28.2. Of the 23.0 that the ions add to the mean, 2.67 comes from the vibration at 80 cm⁻¹ (kinetic energy 35% O, 35% Bi and 30% Mo). The lowest vibration that adds 0.1 or more is at 35 cm⁻¹ (59% Bi, 22% Mo and 19% O), and adds 0.22. The polar vibrations' mean frequency, weighted by what each adds and taken over inverse squares, is 75 cm⁻¹.", "Optical vibrations at Γ, without the longitudinal shift, run from 24 to 926 cm⁻¹, and number 429. The lowest one's kinetic energy is 74% Bi, 14% O and 13% Mo, and the highest one's 94% O. With the field that a long polar wave brings, the highest frequency in any direction is 927 cm⁻¹."], "on_the_method": {"caveats": ["D3's coefficients change steeply with this crystal's size, which may have given it a false cell, energy, modulus or magnetic order."]}}, "run_times": {"this_calculation": ["Our DFT code, r²SCAN+D3 DFPT Γ-point phonons, permittivity and Born charges with their ground state (144 atoms, 8 k-points, further k-points of its own for the field's response): 3.8 h on 16 vCPUs (Intel Xeon)."]}}